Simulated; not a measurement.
{"formula": "K3ScBr6", "space_group": "P2_1/c", "property": "refractive index and optical absorption", "method": {"name": "r²SCAN+rVV10 by independent particles, moved to HSE06's gap, without excitons, local fields, phonons or spin–orbit coupling", "program": "dft", "known_error": "In our tests on 54 crystals with direct gaps over 1.2 eV, it missed the refractive index measured below the gap by 3% on average, while Abbe numbers were about a quarter too high, and absorption near the edge was often only half the measured."}, "notes": ["The onsets rest on HSE06's gap, which is too narrow in such halides, and leave out excitons, which lower a real edge and so take back part of that error. In our tests on five, that gap lay from 1.5 eV under the measured edge of absorption to 0.3 above it.", "Coordinates of k are in the reciprocal axes of the conventional cell.", "The remaining notes are on the crystal's structure and ground state.", "The gap of a halide in r²SCAN+rVV10 is typically 25 to 35% too narrow, by our tests."], "caution": "Some of these results are doubtful; see the notes after them.", "structure": {"cell": {"a": 7.411, "b": 8.155, "c": 13.096, "beta": 123.66}, "sites": [["K", "2a", 0, 0, 0], ["K", "4e", 0.2146, 0.0919, 0.752], ["Sc", "2d", 0.5, 0, 0.5], ["Br", "4e", 0.148, 0.1647, 0.4444], ["Br", "4e", 0.2812, 0.718, 0.4348], ["Br", "4e", 0.399, 0.0407, 0.2735]], "relaxed_in": "r²SCAN+rVV10", "starting_structure": "a calculated one from the Open Quantum Materials Database"}, "values": {"refractive_index_at_long_wavelengths": 1.74, "electronic_permittivity": 3.03, "refractive_index_at_589_nm": 1.78, "birefringence_at_long_wavelengths": 0.006, "birefringence_at_589_nm": 0.007, "abbe_number": 27, "onset_of_direct_absorption_at_1_per_μm_eV": 4.86, "onset_above_band_gap_eV": 0.04, "onset_of_direct_absorption_at_10_per_μm_eV": 4.95, "direct_absorption_at_589_nm_per_μm": 0, "efficiency_of_an_ideal_solar_cell_0.5_μm_thick_by_direct_absorption_percent": 0.0}, "ground_state": {"method": "r²SCAN+rVV10", "program": "dft", "energy_above_hull_meV_per_atom": 12, "magnetic_order": "none"}, "notes_on_the_results": {"notes": ["Every transition is moved up by 1.01 eV, which makes the least direct gap 4.85 eV, as in HSE06. The band gap in HSE06 is 4.82 eV, and without phonons nothing is absorbed between the two.", "The transition across r²SCAN+rVV10's least direct gap, at the zone-boundary point k = (0.5, 0, 0), is forbidden or nearly so: its Kane energy 2|p|²/m is under 0.01 eV. The first transition at that point whose mean Kane energy is 1 eV or more lies 0.26 eV higher.", "The polarisations' onsets lie close together: their spread, from where one reaches 1 per μm to where all do, is 0.03 eV.", "Up to 12 eV, the mean ε₂, smoothed by 0.1 eV, has peaks of 3.2 at 5.5 eV, 2.5 at 6.4 eV, 3.7 at 7.7 eV and 3.7 at 9.9 eV.", "Spin–orbit coupling, which is left out, narrows the least direct gap by 0.16 eV, and may move the onsets by as much.", "The remaining notes are on the crystal's structure and ground state.", "The crystal lies 12 meV per atom above another structure of this formula, one built by analogy with a form of K₃ScCl₆, in space group P2_1/c too but with its atoms arranged differently."]}, "run_times": {"this_property": ["HSE06 single point with band energies (20 atoms, 8 k-points, bands at 6 k-points): 38 s on 16 vCPUs (AMD EPYC).", "r²SCAN+rVV10 single point with independent-particle optics (20 atoms, 24 k-points, 12-point k-mesh for the optics, 203 bands, k·p interpolation between the k-points): 80 s on 4 vCPUs (AMD EPYC).", "r²SCAN+rVV10 single point with independent-particle optics (20 atoms, 24 k-points, 1 k-point for the optics, 64 empty bands): 24 s on 16 vCPUs (Intel Xeon).", "Together these used 22 vCPU-minutes."]}}